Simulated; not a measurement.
{"formula": "K2GeSe3", "space_group": "P-1", "property": "point defect", "of": {"defect": "Ge on Se's site", "site": ["Se", "2i", 0.2761, 0.9552, 0.4705]}, "method": {"name": "r²SCAN+rVV10 supercell at one k-point, searched from several starting structures in PBEsol, corrected for its size, and set against HSE06's band edges", "program": "VASP 6.6.1, with our DFT code for the band edges and the permittivity, and pydefect 0.10.1 for the correction", "known_error": "This sort of defect wasn't checked systematically, but donors' levels deeper than 0.1 eV were 0.4 eV from measured ones on average, and anion vacancies' 0.6 eV; formation energies were 0.5 eV off for Schottky and Frenkel pairs, nearly all in halides, and a like calculation of neutral oxygen vacancies was 0.8 eV off."}, "notes": ["Charges from +4 to −2 were calculated, in a supercell of 48 atoms whose images lie 11.6 Å apart. There, at one mean-value k-point, away from Γ, VASP relaxed 24 defect structures with PBEsol, and then, with r²SCAN+rVV10, the best at each charge that the defect held. A relaxation stops, often at its first step in the second functional, once it is predicted to gain under 4 meV more in the first or 8 meV in the second, and that gain is counted. One that runs out of steps may have up to 50 meV left. The size correction (after Kumagai and Oba) uses a static permittivity of 6.7 to 8.1 by axis. Of three sites it is on the one that is lowest at a charge of −2, by 0.84 and 1.56 eV in PBEsol. Its other charges were started only there, and on another site its levels may differ.", "Only the nearest neighbours are listed, so longer bonds may be left out.", "The remaining notes are on the crystal's structure and ground state.", "The gap in r²SCAN+rVV10 is typically 20 to 30% too narrow, by our tests."], "caution": "Some of these results are doubtful; see the notes after them.", "structure": {"cell": {"a": 6.811, "b": 7.371, "c": 8.497, "alpha": 74.47, "beta": 72.64, "gamma": 66.77}, "sites": [["K", "2i", 0.1004, 0.2023, 0.1176], ["K", "2i", 0.3563, 0.5368, 0.3146], ["Ge", "2i", 0.3594, 0.0596, 0.6872], ["Se", "2i", 0.1564, 0.3874, 0.716], ["Se", "2i", 0.2761, 0.9552, 0.4705], ["Se", "2i", 0.3708, 0.8132, 0.921]], "relaxed_in": "r²SCAN+rVV10", "starting_structure": "a calculated one from the Materials Project"}, "values": {"stable_charges": null, "transition_levels": null, "formation_energy_with_fermi_level_at_valence_band_top_eV": null, "formation_energy_with_fermi_level_in_mid_gap_eV": null}, "ground_state": {"method": "r²SCAN+rVV10", "program": "our DFT code", "energy_above_hull_meV_per_atom": 0, "magnetic_order": "none"}, "notes_on_the_results": {"notes": ["The band edges are HSE06's, by our DFT code, 2.7 eV apart. Aligned by the mean electrostatic potential, HSE06's valence-band top lies 0.32 eV below r²SCAN+rVV10's, and its conduction-band bottom 0.32 eV above r²SCAN+rVV10's, whose gap is 2.03 eV with the supercell's settings. Unless it is said below, a deep level stays put while those edges move, so its depth changes by that edge's shift.", "The defect's levels aren't settled, since at a charge of +4 the whole cell rearranged. Started from the same rearrangement, the perfect supercell gains nothing that matters in PBEsol, so the rearrangement is the defect's own, and reaches too far for this cell.", "The study goes on without counting those runs of the defect, so none of the numbers below is settled. That leaves no calculated state at a charge of +4, though one there may be stable. It may lie far lower, so any formation energy below may be far too high, and any charge beyond those that were calculated is a guess. As the Fermi level rises through the gap, the defect's charge goes from +2 to 0, then −1, then −2. (+2/0) isn't settled: at a charge of +1, its electron might trap itself in so polar a crystal, and no distortion that would trap it was calculated. Whatever that state's energy, the charges +2 and 0 cross 0.75 eV above the valence-band top and 1.92 eV below the conduction-band bottom. The charge of 0 may not be stable at all, since the state at a charge of +1 may lie lower. (0/−1) isn't settled: it comes out 1.96 eV above the valence-band top and 0.71 eV below the conduction-band bottom, but would move towards the trapped hole's level by as much as that one is too deep. The crossing (0/−2) doesn't depend on that, and lies 2.15 eV above the valence-band top. (−1/−2) lies 2.34 eV above the valence-band top and 0.32 eV below the conduction-band bottom: its hole traps itself on and around one Ge (one with 3 Se neighbours). That comes from the closed shell's own orbital, counted from the band edge, which avoids the self-interaction that spreads such a carrier. This level moves with that edge, so HSE06's shift is no part of its depth. In our tests a carrier that spreads this far over its neighbours came out 0.2 to 0.3 eV too deep in a cell of the usual size.", "At a charge of −2, it has 1 Se at 2.46 Å and 2 Ge at 2.52 to 2.56 Å, where Se had 2 Ge at 2.42 to 2.46 Å and 1 K at 3.35 Å (of which 1 K is now 3.84 Å away), and lies 0.6 Å off the site, and one Se atom has moved 1.2 Å towards the defect's site. At a charge of 0, it has 2 Ge at 2.44 to 2.57 Å, 1 Se at 2.70 Å and 2 K at 3.33 to 3.43 Å, where Se had 2 Ge at 2.42 to 2.46 Å and 2 K at 3.35 to 3.46 Å, and lies 0.5 Å off the site, and one Se atom has moved 0.8 Å towards the defect's site. At a charge of +2, it has 3 Se at 2.54 to 2.71 Å, where Se had 2 Ge at 2.42 to 2.46 Å and 1 K at 3.35 Å (of which 1 K is now 4.10 Å away and 2 Ge are now 3.13 Å away), and lies 1.5 Å off the site, and 2 Se atoms have moved 1.1 Å towards the defect's site. At a charge of −1 the defect has the trapped hole. 31% of its orbital is on one Ge, with 44% in all on three Se nearby. The Ge's 3 bonds to Se, of 2.43 to 2.61 Å, shorten by 0.10 Å. The Ge moves 0.22 Å relative to those neighbours.", "Formation energy, not settled: 1.98 eV with the Fermi level in mid-gap (0.48 eV at the valence-band top and 0.95 eV at the conduction-band bottom), under the conditions of growth that favour the defect most, with chemical potentials, counted from the elements at 0 K, of −0.14 eV for Ge and −0.50 eV for Se, in equilibrium with solid K₄Ge₃Se₈ (structure by analogy) and solid K₄Ge₂Se₅ (structure by analogy). Under the conditions that favour it least, it costs 1.36 eV more.", "At a charge of −1 the defect can capture an electron from the conduction-band bottom, which frees 0.32 eV. Its luminescence isn't settled, since its levels aren't, so these numbers are only for information. The atoms then move, by 3.5 amu^½ Å in mass-weighted distance, and give 0.66 eV to phonons, which is more than that, so it gives off no light. Of that relaxation, 0.38 eV is the correction for the cell's size, mostly for the ions' polarisation beyond it. The motion and its forces are only those within the cell. By the forces that set off that motion, the phonons' mean energy is 24 meV, and so the Huang–Rhys factor is 27. The two states' parabolas cross 0.04 eV up, which is the classical barrier to capture without light. Any error in HSE06's gap passes into these energies.", "At a charge of +4 and 0 at least one starting structure didn't settle, or rearranged the whole cell, and is left out.", "These further numbers aren't settled. A state at a charge of +1 isn't counted, since this method can't put a further, loosely held hole on the same footing as the trapped first one. A state at a charge of +4 isn't counted, since the whole cell rearranged. If they are counted, then by r²SCAN+rVV10's own states, at +4, +3, +2, +1, 0, −1 and −2, without the trapped one, the metastable (+2/+1) lies 0.89 eV above the valence-band top, and the uncounted state at a charge of +4 misses being stable by 0.39 eV."]}, "run_times": {"this_property": ["Our DFT code, r²SCAN single point, 2 runs (12 atoms): 11 s (36 k-points) and 33 s (120 k-points) on 4 vCPUs (Intel Xeon 6975P-C).", "Our DFT code, r²SCAN single point with band energies, 2 runs (12 atoms): 13 s (60 k-points, bands at 4 k-points) and 25 s (36 k-points, bands at 106 k-points) on 4 vCPUs.", "Our DFT code, r²SCAN single point with band energies, 2 runs (12 atoms, 36 k-points): 9 s (bands at 45 k-points) and 24 s (bands at 53 k-points) on 16 vCPUs (AMD EPYC).", "Our DFT code, HSE06 single point with band energies (12 atoms, 36 k-points, bands at 3 k-points): 1.9 min on 32 vCPUs (AMD EPYC).", "Our DFT code, r²SCAN DFPT Γ-point phonons, permittivity and Born charges with their ground state (12 atoms, 48 k-points, further k-points of its own for the field's response): 46 s on 16 vCPUs (AMD EPYC).", "pydefect, finite-size charge corrections, 29 runs: 2 to 4 s each on 4 vCPUs (AMD EPYC), summing to 67 s.", "Its runs, timed or not, include those on the perfect crystal, and any on an element, but not those behind its hull of competing phases."]}}